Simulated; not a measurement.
{"formula": "Ba2ZnGe2O7", "space_group": "P-42_1m", "property": "point defect", "of": {"defect": "N on O's site", "site": ["O", "2c", 0, 0.5, 0.8421]}, "method": {"name": "HSE06 supercell at one k-point, with the atoms held where r²SCAN left them after a search in PBEsol, and corrected for its size, with a higher spin's energy counted from its closed shell's by a second code", "program": "VASP 6.6.1, with our DFT code for the band gap and the permittivities, our DFT code for the energy of a higher spin against its closed shell, and pydefect 0.10.1 for the correction", "known_error": "Only two deep acceptors' levels were checked, which were 0.06 and 0.13 eV deeper than measured. None of those checks against measurement had a state whose energy was counted from its closed shell's by a second code, as one is here."}, "notes": ["The remaining notes are on the crystal's structure and ground state.", "The gap in r²SCAN is typically 20 to 30% too narrow, by our tests."], "caution": "Some of these results are doubtful; see the notes after them.", "values": {"host_band_gap_eV": 5.04, "stable_charges": null, "transition_levels": [{"charges": "+3/+2", "above_valence_band_eV": null, "below_conduction_band_eV": null}, {"charges": "+2/0", "above_valence_band_eV": null, "below_conduction_band_eV": null}, {"charges": "0/-1", "above_valence_band_eV": 2.13, "below_conduction_band_eV": 2.91}]}, "structure": {"cell": {"a": 8.364, "c": 5.574}, "sites": [["Ba", "4e", 0.1652, 0.6652, 0.4924], ["Zn", "2a", 0, 0, 0], ["Ge", "4e", 0.3587, 0.8587, 0.0387], ["O", "2c", 0, 0.5, 0.8421], ["O", "4e", 0.3614, 0.8614, 0.7295], ["O", "8f", 0.0798, 0.183, 0.8134]], "relaxed_in": "r²SCAN", "starting_structure": "a calculated one from the Materials Project"}, "ground_state": {"method": "r²SCAN", "program": "our DFT code", "energy_above_hull_meV_per_atom": 0, "magnetic_order": "none"}, "notes_on_the_results": {"notes": ["Charges from +3 to −1 were calculated, in a supercell of 48 atoms whose images lie 10.1 Å apart. There, at one mean-value k-point, away from Γ, VASP relaxed 20 defect structures with PBEsol, and then, with r²SCAN, the best at each charge that the defect held. A relaxation stops, often at its first step in the second functional, once it is predicted to gain under 4 meV more in the first or 8 meV in the second, and that gain is counted. One that runs out of steps may have up to 50 meV left. The size correction (after Kumagai and Oba) uses a static permittivity of 7.9 to 9.5 by axis. Of three sites it is on the one that is lowest at a charge of −1, by 0.41 and 0.76 eV in PBEsol. Its other charges were started only there, and on another site its levels may differ.", "VASP then ran HSE06 on five of the defect's structures and on the perfect cell, with the atoms held. Those are the states that were stable in r²SCAN or might become so, and the hybrid hasn't tested any other charge. The valence-band top is the perfect cell's highest level, moved by r²SCAN's step from its k-point to the true top, and the gap of 5.0 eV is HSE06's by our DFT code.", "The study in r²SCAN has these doubts. The closed shell at a charge of +1 came out unstable beside a stable open one, from whose structure it wasn't started. So a lower form or spin of it may have been missed, and its energy and levels aren't settled. The hybrid ran only on its structures, so a level beside a charge of +1 isn't settled here either.", "The level (+2/0) isn't settled, and came out 1.31 eV above the valence-band top and 3.73 eV below the conduction-band bottom. It takes more than one electron at once (negative U), and there the charge +1 lies 0.58 eV higher. (0/−1) lies 2.13 eV above the valence-band top and 2.91 eV below the conduction-band bottom.", "At a charge of −1, it has 2 Ge at 1.77 Å, where O had 2 Ge at 1.80 Å. At a charge of 0, with one unpaired electron and 75% of the atoms' spin on one N, it has 2 Ge at 1.85 Å, where O had 2 Ge at 1.80 Å. At a charge of +2, with one unpaired electron and 90% of the atoms' spin on one O and one N, it has 1 O at 1.32 Å and 2 Ge at 1.91 to 1.93 Å, where O had 2 Ge at 1.80 Å, and lies 0.4 Å off the site, and one O atom has moved 1.6 Å towards the defect's site. At a charge of +3, with two unpaired electrons and 77% of the atoms' spin on one N and one O, it has 1 O at 1.25 Å, where O had 2 Ge at 1.80 Å (of which 2 Ge are now 2.05 to 2.11 Å away), and lies 0.4 Å off the site, and one O atom has moved 1.6 Å towards the defect's site.", "Where a closed shell's last filled and first empty orbitals lay close in energy and were at least partly localised, our DFT code relaxed it in r²SCAN both without spin and as a triplet. For the charge of +3, where they lay 0.56 eV apart, the triplet was then relaxed in VASP too, and there it lies 0.10 eV lower than the closed shell, and so takes its place. So the spin at +3 is unsure in r²SCAN. Our DFT code then ran HSE06 on both spins, each held at its own structure in r²SCAN. The higher spin's energy is VASP's for the closed shell plus our DFT code's difference, and its atoms' spins are our DFT code's, by Hirshfeld's partition. In HSE06 the triplet at +3 is 0.07 eV lower than the closed shell, and takes its place. That is too near for HSE06 to settle the spin. No state with opposed spins and no net moment was sought.", "At a charge of +3, HSE06 leaves a force of 1.1 eV/Å, net of any in the perfect cell, on an atom, so that state might gain up to some tenths of an eV by relaxing.", "Each charge's spin was chosen at a k-point that splits degenerate levels, and in PBEsol unless another came close there or a triplet was run as above, so a higher one may be the true one. Only the nearest neighbours are listed, so longer bonds may be left out.", "In the study in r²SCAN, the last hole at a charge of +3 is bound hardly more deeply, if at all, than one that traps itself in the perfect crystal, which gains 0.68 eV with its self-interaction avoided. So it may belong or pass to the host, and that charge may not be stable. HSE06 often makes so wide a gap too narrow, by a few tenths of an eV or, in the widest, by over 2 eV, so levels may lie further from one edge or both than is given, and one just inside the true gap may be missed.", "With two or more holes, this defect may have a lower structure than the search found, since the atoms around it can then bond or move in more ways than were tried. So the values that this is likeliest to change aren't given, and the others are for the structures that were found."]}, "run_times": {"this_property": ["Our DFT code, r²SCAN single point (24 atoms, 24 k-points): 20 s on 4 vCPUs (AMD EPYC).", "Our DFT code, HSE06 single point (24 atoms, 16 k-points): 74 s on 16 vCPUs (AMD EPYC).", "Our DFT code, r²SCAN single point with band energies (24 atoms, 54 k-points, bands at 4 k-points): 30 s on 4 vCPUs (AMD EPYC).", "Our DFT code, r²SCAN DFPT Γ-point phonons, permittivity and Born charges with their ground state (24 atoms, 24 k-points, further k-points of its own for the field's response): 79 s on 16 vCPUs (AMD EPYC).", "pydefect, finite-size charge corrections, 28 runs: 2 to 3 s each on 4 vCPUs, summing to 72 s.", "Our DFT code, r²SCAN relaxation of a supercell's atoms, to compare its spins, 2 runs (48 atoms, 1 k-point): 90 s (3 steps) and 4.7 min (spin-polarised, 6 steps) on 4 vCPUs (Intel Xeon).", "Our DFT code, HSE06 single point of a supercell, to compare its spins, 2 runs (48 atoms, 1 k-point): 2.6 min and 4.9 min (spin-polarised) on 4 vCPUs (Intel Xeon).", "Its runs, timed or not, include those on the perfect crystal, and the semilocal search for the defect's structures."]}}